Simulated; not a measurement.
{"film": "amorphous In–Ga–Zn oxide (In:Ga:Zn = 1:4:1)", "defect": "an oxygen vacancy", "method": "Plane-wave PAW DFT in VASP 6.6.1, with the potentials In_d, Ga_d_GW, Zn, O and H, at 450 eV, in a periodic amorphous cell of about 72 metal atoms, made self-consistent at the one k-point (¼, ¼, ¼). Each run begins with a rough one in PBEsol, which in a charged cell gives a BRMIX warning, as it starts from neutral atoms. Every run is a single point at a structure that r²SCAN relaxed in our DFT code, in a cell that a learned potential had quenched. A defect's structure is a minimum from a search about one site. It needn't be the lowest there, nor its charge the stable one. The cell has one defect for about 100 O, and a uniform background cancels any charge. Its O are matched to the perfect film's by the least movement, which also names any vacant site, and a distance from the defect is from the nearest of that site and its H. r²SCAN and LAK are meta-GGAs, and HSE06 is a screened hybrid. A quadrupole coupling, as NMR sees it, is C_Q = eQV_zz/h, where V_zz is the largest principal value in size of the electric field gradient at the nucleus, with the atoms at rest and no spin. η is that tensor's asymmetry, from 0 to 1, and near 1 the sign of C_Q means little. Q is 2.85783 for ²H, −25.58 for ¹⁷O, 772 for ¹¹⁵In, 107 for ⁷¹Ga and 122 for ⁶⁷Zn, in mb (Pyykkö, Mol. Phys. 116, 1328, 2018), the last good to 8%. The cores are frozen, so their polarisation is left out. The atoms described are any H, any hydroxyl's O, the nearest metal to any H on metal and, where electrons are trapped, the nearby metal or pair of metals whose spheres gain most s electrons in r²SCAN. Beside an H, those must also match the metals that hold the electrons in our DFT code. If that leaves no O or no metal, the most changed one is added, which is that within 4 Å whose 1s level the defect moves most, up or down. In, Ga and Zn count as bonded to O within 2.65, 2.35 and 2.5 Å, and to H within 2.45, 2.2 and 2.25, and H to O within 1.3.", "film's_making": "The film is modelled by 8 cubic, periodic and stoichiometric cells of 174 atoms, with no surface and no hydrogen of their own. A learned potential cooled each from a melt, at 10 K/ps from 1,900 to 700 K, at no pressure. r²SCAN relaxed the cells to zero pressure, though a cube keeps a shear stress of about 1 GPa, and aged them: it put a vacancy (neutral, and +2) or a proton at each O, or a hydride beside each metal atom, relaxed, undid that and relaxed again, and kept any form that was over 0.04 eV lower with no O–O or metal–metal bond. A wider search can still find lower ones. A sputtered or ALD film isn't made so, and its structure may differ.", "known_errors": "Against PySCF's r²SCAN with all electrons in 11 small molecules, the gradients at In, Ga and Zn were on average 10 to 12% too small with the usual potentials, and 2 to 4% with semicore ones, which free the next s and p shells. With either they were about 4% too small at O, and 3% too large at H. In four cells of amorphous InGaZnO₄, semicore potentials raised In's by 10%, Ga's by 9% and Zn's by 4%. No value here is corrected for that. In five defects' cells with the usual potentials, a cutoff of 600 eV or four k-points moved an element's in r²SCAN by under 1% on average. No larger cell was tried, and no second code has repeated a film.", "lab_check": "Against seven measured couplings of Zn, Ga and O in crystalline oxides and hydroxides, r²SCAN's median miss was 20%, which misses our bar of 15%, LAK's 20% and HSE06's 18%. r²SCAN's were 20 to 26% too small at three Ga, 43% at the one Zn, and up to 17% too large at three O. With semicore potentials, which we tried afterwards, its median miss was 18%. We found none at In or H, or in a film.", "series": "Quadrupole couplings: oxygen vacancies in amorphous In–Ga–Zn oxide (In:Ga:Zn = 1:4:1)", "cell": {"name": "cell 6, site 131", "atoms_with_no_defect": "In12 Ga48 Zn12 O102", "side_Å": 13.08, "film's_density_g/cm³": 5.53}, "charge": "+2", "metals_about_the_vacant_site_in_the_perfect_film": "Ga3", "atoms_within_4_Å_of_the_defect_or_described_below,_by_their_numbers_in_this_cell,_xyz_in_Å": "the vacant site: 0.00 0.00 0.00; O 92: 1.43 -1.07 0.49; Ga 52: 2.13 0.18 -0.73; Ga 53: 0.58 -0.72 2.07; O 84: 0.22 1.12 2.24; O 132: 1.55 1.14 -2.18; Ga 44: -2.60 0.78 -1.13; O 143: -1.34 1.35 -2.24; O 80: 2.47 1.57 0.47; Zn 65: 0.21 2.44 -1.71; O 124: -0.09 3.04 0.11; Ga 51: 1.16 2.46 1.38; O 102: -1.03 -1.44 2.49; O 154: -2.84 0.99 0.69; O 167: -0.13 -2.59 -1.73; O 119: -2.90 -1.02 -1.27; In 6: -1.76 1.69 2.28; Zn 63: -2.11 -2.79 -1.63; O 113: 3.56 -0.92 -1.21", "about_this_form": ["The perfect film here is a lower form of the cell, to which the search for this defect led.", "The film doesn't go back once this defect is undone, so its changes include a lasting rearrangement."], "nuclei": [{"nucleus": "¹⁷O of atom 143", "is": "the most changed O within 4 Å", "neighbours_(and_how_many_O_each_metal_has)": "Ga at 1.77 Å (4 O), Zn at 1.89 Å (3 O), Zn at 1.97 Å (4 O)", "from_the_defect_Å": 2.94, "in_the_perfect_film": "Ga at 1.82 Å (4 O), Zn at 1.87 Å (4 O), Zn at 1.95 Å (4 O)", "moved_from_there_Å": 0.17, "in_the_perfect_film_in_r²SCAN": {"C_Q_MHz": 4.16, "η": 0.24}, "C_Q_MHz": {"r²SCAN": 4.79, "LAK": 4.35, "HSE06": 4.98}, "η": {"r²SCAN": 0.72, "LAK": 0.78, "HSE06": 0.73}}, {"nucleus": "⁷¹Ga of atom 44", "is": "the most changed metal within 4 Å", "neighbours": "O at 1.77, 1.83, 1.85 and 2.10 Å; nearest metal Ga at 2.79 Å", "from_the_defect_Å": 2.94, "in_the_perfect_film": "O at 1.82, 1.84, 1.85 and 1.86 Å; nearest metal Zn at 2.99 Å", "moved_from_there_Å": 1.15, "in_the_perfect_film_in_r²SCAN": {"C_Q_MHz": -12.4, "η": 0.82}, "C_Q_MHz": {"r²SCAN": 35.2, "LAK": 35.4, "HSE06": 36.7}, "η": {"r²SCAN": 0.75, "LAK": 0.74, "HSE06": 0.75}}], "other_atoms_within_4_Å": {"columns": "the atom (and its neighbours), its distance from the defect in Å, C_Q in MHz in the perfect film in r²SCAN, the same here in r²SCAN, LAK and HSE06, and η here in r²SCAN", "rows": ["O 92 (InGa2) 1.85 4.88 4.58 -4.33 4.73 1.00", "Ga 52 (4 O) 2.26 14.5 22.8 22.7 23.5 0.47", "Ga 53 (4 O, was 5 O) 2.26 14.2 -14.1 -14.1 -14.7 0.97", "O 84 (InGa2, was In2Ga2) 2.52 2.82 4.46 4.05 4.70 0.36", "O 132 (Ga2Zn) 2.91 4.76 5.35 4.94 5.56 0.70", "O 80 (Ga3) 2.97 5.84 5.97 5.60 6.12 0.44", "Zn 65 (4 O) 2.98 -12.3 10.2 10.4 -10.4 0.97", "O 124 (Ga2Zn) 3.05 5.01 4.69 4.25 4.90 0.71", "Ga 51 (4 O) 3.05 -16.8 -16.8 -16.9 -17.4 0.34", "O 102 (Ga2Zn) 3.06 4.85 -4.77 -4.35 -5.04 0.94", "O 154 (InGa2) 3.08 5.94 5.83 5.48 6.03 0.24", "O 167 (Ga2Zn, was InGaZn2) 3.12 -2.38 5.94 5.62 6.05 0.46", "O 119 (Ga2Zn) 3.33 6.13 6.69 6.25 6.86 0.38", "In 6 (4 O) 3.34 -188 -179 -176 -190 0.55", "Zn 63 (4 O, was 5 O) 3.86 -6.8 17.4 17.8 17.4 0.44", "O 113 (InGa2Zn) 3.87 -2.99 -2.54 -2.47 -2.60 0.55"]}, "run_times": ["r²SCAN ground state, with core levels and field gradients, in VASP, 2 runs (173 to 174 atoms): 582 to 990 s each on 16 vCPUs (AMD EPYC, Intel Xeon).", "LAK ground state, with core levels and field gradients, in VASP (173 atoms): 792 s on 16 vCPUs (AMD EPYC).", "HSE06 ground state, with core levels and field gradients, in VASP (173 atoms): 3,309 s on 16 vCPUs (Intel Xeon)."]}